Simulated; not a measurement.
{"formula": "Al2O3", "crystal": "Al2O3", "space_group": "R-3c", "property": "how much a point defect lowers the lattice thermal conductivity", "of": {"defect": "C on Al's site", "site": "12c (0, 0, 0.1482)", "charge": 0, "unpaired_electrons": 1, "guest's_distance_from_that_site_in_r²SCAN_Å": 0.65, "masses_amu": {"C": 12.0, "Al": 27.0}, "1e20_per_cm3_as_percent_of_the_atoms": 0.085}, "series": ["Defects on Al's site in Al2O3, at a charge of 0, as scatterers of heat", "C on Al's site in Al2O3, at each charge, as a scatterer of heat", "C on Al's site in different crystals, at a charge of 0, as a scatterer of heat"], "method": {"programs": "VASP 6.6.1 for the forces, phono3py 4.13 for three-phonon scattering and the Boltzmann equation, FourPhonon 1.3 for four-phonon scattering, and our own scripts for the sum over the three lowest branches, isotope scattering (by Tamura's formula), relaxations, force constants and T-matrix", "steps": ["The defect's spin and starting structure were taken from a separate search of ours in VASP, among several structures. By that search's energies in r²SCAN, set against HSE06's band edges, this is its stable charge for Fermi levels from 4.51 to 5.17 eV above the valence-band top, in a gap of 8.11 eV.", "It was relaxed in r²SCAN in supercells of 80 and 160 sites, and from r²SCAN's structure in HSE06 and in PBEsol in 80, each at that method's own lattice constants, with its spin held. Its distances and stretching constants are given for the large supercell in r²SCAN, and for the small one in the other two. ", "In each of those, force constants were calculated for the guest and its first neighbours, and for any far-moved or spin-bearing atoms and their neighbours, by moves of ±0.02 Å, with symmetry used for equivalent atoms. In r²SCAN's small supercell that was done for the nearest 14 atoms, out to about the second neighbours, and every method takes the outer ones' part from there. HSE06 and PBEsol take the change from the small supercell to the large one from r²SCAN. Further out, to about 8 Å, the change in the force constants comes from the defect's strain and the pure crystal's third-order constants.", "Each phonon's rate of scattering is the T-matrix's, which holds to all orders for one defect in an endless crystal (after Mingo and others, 2010). It's averaged over the defect's orientations, multiplied by the concentration, and added to the phonon's other rates. A rate that is given for a frequency is a weighted mean over the phonons within about 12% of it, each scaled to it as the fourth power (or within about 20% and as the square, for the pure crystal's). So near a sharp resonance it can be far from the rate at that very frequency. Mass and bonds interfere, so their separate parts don't add up to the whole. A resonance here is a frequency at which one scattering channel's phase shift rises through an odd multiple of π/2, where that channel scatters as strongly as it can. It may be sharp or very broad, and is counted only if the shift goes on by at least 0.1π before it falls back. The shifts are found with the crystal's spectrum smoothed over about 0.2% of its highest frequency, so a resonance that needs a sharper feature of that spectrum, such as a flat band's edge, isn't counted. In 200 tests on coarser grids of frequencies and wavevectors, 96% gave the same result within 3%. In the others the lowest resonance moved by up to 60%, or was found on only one grid.", "The pure crystal was relaxed in each method, at 0 K and with no thermal expansion. HSE06's was relaxed in r²SCAN with the hybrid's change in the forces and stress added, as found in a supercell of 80 atoms.", "Its harmonic force constants come from moving each atom by ±0.02 Å, in r²SCAN in a supercell of 160 atoms. HSE06's and PBEsol's are those, plus the method's own difference from r²SCAN in 80 atoms. Each supercell has one k-point, away from Γ, and a cutoff of 420 eV. The dipoles' long-range part has VASP's Born charges in PBEsol, and the electronic permittivity in r²SCAN from our DFT code. It's multiplied by 1.01 in HSE06 and 0.92 in PBEsol, as fitted to their distant force constants.", "Its third- and fourth-order constants were fitted to the forces in small, randomly shaken supercells, in r²SCAN and in PBEsol. HSE06 has no fit of its own. It takes r²SCAN's, with the third order multiplied by 0.99, the ratio of the two methods' cubic forces in one shaken supercell.", "The conductivity is the lattice's alone, with three-phonon, four-phonon and natural isotope scattering, and is a mean over directions unless one is named. Relaxation times were summed over a mesh of 2,535 wavevectors, except in the three lowest branches, which our own script summed over 6,000 distinct ones that crowd towards Γ. There the three- and four-phonon rates are interpolated, with the three-phonon ones near Γ calculated on meshes two and four times as fine. For longer waves than were calculated, both are taken to fall as the square of the frequency. What the full solution of the Boltzmann equation adds to the relaxation times' result was taken from a mesh of 441 wavevectors, and the tunnelling between branches was added."], "known_error": "This method missed our pass mark against measurements at 300 K. For 11 impurities that give few free carriers, r²SCAN's added thermal resistivity is typically off by a factor of 1.6, either way, where the mark was 1.5. The worst three are off by 2.5 to 3, and the conductivity itself typically by 22%. Of 21 pairs of their samples that differ clearly, 15 are in the right order. A twelfth impurity gave no result. No oxide is in that check. The change in the force constants is cut off beyond the nearest atoms, in every method alike. Against r²SCAN's own forces for a frozen sound wave, on ten dopants, that put the bonds' part of the scattering off by about 10% in the middle of the acoustic band, and by a typical factor of 1.5 (2.7 at worst) at the lowest frequencies tested, either way. Against published calculations of 12 defects, r²SCAN's added resistivity is within 40% for nine. For three shallow dopants it's about two to four times smaller than theirs, which we haven't explained."}, "results": {"r²SCAN": {"mean_conductivity_at_300_K_W_per_m_K": {"pure": 38.8, "1e17 per cm³": 38.8, "1e18 per cm³": 38.7, "1e19 per cm³": 38.0, "1e20 per cm³": 32.7, "1e21 per cm³": 20.0}, "defects_per_cm3_that_lower_it_by": {"a tenth": 5.5e+19, "half": "over 1e21"}, "with_1e20_defects_per_cm3": {"fall_at_300_K_percent": 16, "added_thermal_resistivity_at_300_K_m_K_per_kW": 4.8, "conductivity_at_300_K_with_part_of_the_scattering_W_per_m_K": {"the change of mass alone": 37.9, "the change of the bonds alone": 32.4}, "other_conductivities_W_per_m_K": {"across c, at 300 K": {"pure": 38.9, "with_defects": 33.0}, "along c, at 300 K": {"pure": 38.7, "with_defects": 32.0}, "at 200 K": {"pure": 76.0, "with_defects": 58.1}, "at 400 K": {"pure": 26.5, "with_defects": 23.5}, "at 600 K": {"pure": 16.7, "with_defects": 15.5}, "with boundaries that limit free paths to 20 nm, at 300 K": {"pure": 13.3, "with_defects": 11.2}, "with boundaries that limit free paths to 100 nm, at 300 K": {"pure": 22.5, "with_defects": 18.3}, "with boundaries that limit free paths to 1000 nm, at 300 K": {"pure": 32.2, "with_defects": 26.4}}, "below_which_half_of_the_heat_is_carried_by_relaxation_times_at_300_K": {"frequency_THz": {"pure": 5.1}, "free_path_nm": {"pure": 53}}, "mean_scattering_rates_of_phonons_at_300_K_per_ns": {"2 THz": {"by_the_defects": 0.47, "by_their_mass_alone": 0.021, "by_their_bonds_alone": 0.46, "in_the_pure_crystal": 33}, "3 THz": {"by_the_defects": 2.4, "by_their_mass_alone": 0.11, "by_their_bonds_alone": 2.4, "in_the_pure_crystal": 75}, "4 THz": {"by_the_defects": 8.5, "by_their_mass_alone": 0.35, "by_their_bonds_alone": 9.0, "in_the_pure_crystal": 130}, "6 THz": {"by_the_defects": 75, "by_their_mass_alone": 2.1, "by_their_bonds_alone": 90, "in_the_pure_crystal": 260}, "8 THz": {"by_the_defects": 130, "by_their_mass_alone": 9.9, "by_their_bonds_alone": 140, "in_the_pure_crystal": 360}, "12 THz": {"by_the_defects": 170, "by_their_mass_alone": 17, "by_their_bonds_alone": 170, "in_the_pure_crystal": 350}}}, "lowest_resonance": {"frequency_THz": 8.7}, "the_guest's_neighbours": [{"to": "3 O", "distance_Å": 1.41, "stretching_constant_eV_per_Å2": 14.5}, {"to": "3 O", "distance_Å": 2.61, "stretching_constant_eV_per_Å2": 0.1}], "Al's_neighbours_in_the_pure_crystal": [{"to": "3 O", "distance_Å": 1.85, "stretching_constant_eV_per_Å2": 6.7}, {"to": "3 O", "distance_Å": 1.97, "stretching_constant_eV_per_Å2": 1.5}], "principal_stiffnesses_against_moving_that_atom_alone_eV_per_Å2": {"C": [14.9, 39.0, 39.0], "Al in the pure crystal": [20.3, 23.0, 23.0]}}, "HSE06": {"mean_conductivity_at_300_K_W_per_m_K": {"pure": 36.7, "1e17 per cm³": 36.7, "1e18 per cm³": 36.6, "1e19 per cm³": 35.9, "1e20 per cm³": 30.8, "1e21 per cm³": 18.7}, "defects_per_cm3_that_lower_it_by": {"a tenth": 5.4e+19, "half": "over 1e21"}, "with_1e20_defects_per_cm3": {"fall_at_300_K_percent": 16, "added_thermal_resistivity_at_300_K_m_K_per_kW": 5.2, "conductivity_at_300_K_with_part_of_the_scattering_W_per_m_K": {"the change of mass alone": 35.9, "the change of the bonds alone": 30.5}, "other_conductivities_W_per_m_K": {"across c, at 300 K": {"pure": 36.7, "with_defects": 31.1}, "along c, at 300 K": {"pure": 36.6, "with_defects": 30.2}, "at 200 K": {"pure": 71.3, "with_defects": 54.1}, "at 400 K": {"pure": 25.2, "with_defects": 22.2}, "at 600 K": {"pure": 15.9, "with_defects": 14.8}, "with boundaries that limit free paths to 20 nm, at 300 K": {"pure": 12.9, "with_defects": 10.8}, "with boundaries that limit free paths to 100 nm, at 300 K": {"pure": 21.5, "with_defects": 17.4}, "with boundaries that limit free paths to 1000 nm, at 300 K": {"pure": 30.5, "with_defects": 24.9}}, "below_which_half_of_the_heat_is_carried_by_relaxation_times_at_300_K": {"frequency_THz": {"pure": 5.1}, "free_path_nm": {"pure": 51}}, "mean_scattering_rates_of_phonons_at_300_K_per_ns": {"2 THz": {"by_the_defects": 0.57, "by_their_mass_alone": 0.022, "by_their_bonds_alone": 0.56, "in_the_pure_crystal": 35}, "3 THz": {"by_the_defects": 2.9, "by_their_mass_alone": 0.11, "by_their_bonds_alone": 3.0, "in_the_pure_crystal": 80}, "4 THz": {"by_the_defects": 11, "by_their_mass_alone": 0.37, "by_their_bonds_alone": 11, "in_the_pure_crystal": 140}, "6 THz": {"by_the_defects": 95, "by_their_mass_alone": 2.2, "by_their_bonds_alone": 110, "in_the_pure_crystal": 280}, "8 THz": {"by_the_defects": 140, "by_their_mass_alone": 11, "by_their_bonds_alone": 150, "in_the_pure_crystal": 380}, "12 THz": {"by_the_defects": 180, "by_their_mass_alone": 18, "by_their_bonds_alone": 180, "in_the_pure_crystal": 380}}}, "lowest_resonance": {"frequency_THz": 8.6}, "the_guest's_neighbours": [{"to": "3 O", "distance_Å": 1.4, "stretching_constant_eV_per_Å2": 17.0}, {"to": "3 O", "distance_Å": 2.62, "stretching_constant_eV_per_Å2": 0.1}], "Al's_neighbours_in_the_pure_crystal": [{"to": "3 O", "distance_Å": 1.85, "stretching_constant_eV_per_Å2": 6.4}, {"to": "3 O", "distance_Å": 1.97, "stretching_constant_eV_per_Å2": 1.4}], "principal_stiffnesses_against_moving_that_atom_alone_eV_per_Å2": {"C": [15.2, 43.3, 43.3], "Al in the pure crystal": [19.9, 22.7, 22.7]}}, "PBEsol": {"mean_conductivity_at_300_K_W_per_m_K": {"pure": 35.9, "1e17 per cm³": 35.9, "1e18 per cm³": 35.8, "1e19 per cm³": 35.1, "1e20 per cm³": 30.3, "1e21 per cm³": 18.5}, "defects_per_cm3_that_lower_it_by": {"a tenth": 5.5e+19, "half": "over 1e21"}, "with_1e20_defects_per_cm3": {"fall_at_300_K_percent": 16, "added_thermal_resistivity_at_300_K_m_K_per_kW": 5.2, "conductivity_at_300_K_with_part_of_the_scattering_W_per_m_K": {"the change of mass alone": 35.1, "the change of the bonds alone": 29.9}, "other_conductivities_W_per_m_K": {"across c, at 300 K": {"pure": 36.1, "with_defects": 30.7}, "along c, at 300 K": {"pure": 35.5, "with_defects": 29.4}, "at 200 K": {"pure": 69.5, "with_defects": 53.2}, "at 400 K": {"pure": 24.7, "with_defects": 21.8}, "at 600 K": {"pure": 15.6, "with_defects": 14.5}, "with boundaries that limit free paths to 20 nm, at 300 K": {"pure": 12.7, "with_defects": 10.7}, "with boundaries that limit free paths to 100 nm, at 300 K": {"pure": 21.2, "with_defects": 17.2}, "with boundaries that limit free paths to 1000 nm, at 300 K": {"pure": 29.9, "with_defects": 24.6}}, "below_which_half_of_the_heat_is_carried_by_relaxation_times_at_300_K": {"frequency_THz": {"pure": 5.0}, "free_path_nm": {"pure": 49}}, "mean_scattering_rates_of_phonons_at_300_K_per_ns": {"2 THz": {"by_the_defects": 0.54, "by_their_mass_alone": 0.024, "by_their_bonds_alone": 0.54, "in_the_pure_crystal": 36}, "3 THz": {"by_the_defects": 2.8, "by_their_mass_alone": 0.12, "by_their_bonds_alone": 2.9, "in_the_pure_crystal": 81}, "4 THz": {"by_the_defects": 10, "by_their_mass_alone": 0.4, "by_their_bonds_alone": 11, "in_the_pure_crystal": 140}, "6 THz": {"by_the_defects": 93, "by_their_mass_alone": 2.5, "by_their_bonds_alone": 110, "in_the_pure_crystal": 280}, "8 THz": {"by_the_defects": 140, "by_their_mass_alone": 12, "by_their_bonds_alone": 140, "in_the_pure_crystal": 360}, "12 THz": {"by_the_defects": 180, "by_their_mass_alone": 20, "by_their_bonds_alone": 170, "in_the_pure_crystal": 380}}}, "lowest_resonance": {"frequency_THz": 7.8}, "the_guest's_neighbours": [{"to": "3 O", "distance_Å": 1.41, "stretching_constant_eV_per_Å2": 14.9}, {"to": "3 O", "distance_Å": 2.61, "stretching_constant_eV_per_Å2": 0.1}], "Al's_neighbours_in_the_pure_crystal": [{"to": "3 O", "distance_Å": 1.86, "stretching_constant_eV_per_Å2": 6.4}, {"to": "3 O", "distance_Å": 1.97, "stretching_constant_eV_per_Å2": 1.6}], "principal_stiffnesses_against_moving_that_atom_alone_eV_per_Å2": {"C": [12.1, 39.1, 39.1], "Al in the pure crystal": [19.0, 21.7, 21.7]}}}, "agreement": "At 300 K, 1e20 of these defects per cm³ lower the mean conductivity by 16% in r²SCAN, 16% in HSE06 and 16% in PBEsol. So the methods agree closely on the added resistivity, whose largest value is 1.08 times the smallest. Beside that of the Al that it replaces, the guest's mean stiffness is 40% higher in r²SCAN, 56% higher in HSE06 and 45% higher in PBEsol. In every method the change of the bonds alone scatters more than that of mass. The lowest resonance is at 8.7 THz in r²SCAN, 8.6 THz in HSE06 and 7.8 THz in PBEsol.", "structure": {"host": {"cell_in_Å": {"r²SCAN": {"a": 4.754, "c": 12.98}, "HSE06": {"a": 4.751, "c": 12.973}, "PBEsol": {"a": 4.773, "c": 13.008}}, "sites_in_r²SCAN": [["Al", "12c", 0.0, 0.0, 0.1482], ["O", "18e", 0.3063, 0.0, 0.25]], "starting_structure": "a measured one from the Crystallography Open Database"}, "the_guest's_place_in_r²SCAN_as_fractions_of_the_cell": [0.0, 0.0, 0.098], "nearby_atoms_in_r²SCAN_in_Å_from_the_guest_with_x_along_a_and_y_in_the_plane_of_a_and_b": [["C", 0.0, 0.0, 0.0], ["O", 0.75, 1.16, -0.27], ["O", -1.38, 0.07, -0.27], ["O", 0.63, -1.23, -0.27], ["O", 1.55, 0.01, 2.1], ["O", -0.78, 1.34, 2.1], ["O", -0.77, -1.35, 2.1], ["O", -0.92, -1.39, -2.4], ["O", -0.74, 1.49, -2.4], ["O", 1.66, -0.1, -2.4], ["Al", -2.29, 1.38, 1.2], ["Al", -0.05, -2.67, 1.2], ["Al", 2.34, 1.29, 1.2], ["Al", -2.37, -1.41, -1.07], ["Al", -0.04, 2.76, -1.07], ["Al", 2.4, -1.35, -1.07], ["O", -1.64, 2.61, -0.2], ["O", 3.08, 0.11, -0.2], ["O", -1.44, -2.73, -0.2], ["Al", 0.0, 0.0, 3.12]]}, "notes": {"on all the methods": ["These values are for this defect alone, spread at random, with no clusters or precipitates. The higher concentrations may be far more than the crystal can dissolve.", "Scattering by the defect's spin, or by its hopping between equivalent distortions, is left out.", "In r²SCAN the guest has moved 0.7 Å off the site of the Al that it replaces, so it isn't a plain substitution.", "Spin–orbit coupling is left out.", "In r²SCAN, the added resistivity at 1e20 per cm³ changes by 0.29% without the finest mesh of wavevectors, by relaxation times, and by 5.2% if the second neighbours' own force constants come from the strain alone.", "One of the pure crystal's shear moduli can be found from its long waves in two ways, which elasticity requires to agree. As speeds of sound, they differ by 7% in r²SCAN, probably from errors in the supercell's most distant force constants. ", "The pure crystal's own force constants and scattering rates were calculated once beforehand, in 304 core-hours, which the runs below leave out."]}, "run_times": ["r²SCAN relaxation in VASP (80 atoms): 452 s on 16 vCPUs (Intel Xeon).", "r²SCAN force constants in VASP, 2 runs (80 atoms): 1,194 to 1,519 s each on 16 vCPUs (AMD EPYC).", "the change in the force constants, and the supercell's stability, 4 runs: 2 to 3 s each on 4 vCPUs (AMD EPYC, Intel Xeon).", "r²SCAN relaxation in VASP (160 atoms): 618 s on 32 vCPUs (Intel Xeon).", "r²SCAN force constants in VASP, 3 runs (160 atoms): 1,158 to 1,910 s each on 32 vCPUs (AMD EPYC, Intel Xeon).", "the T-matrix, and the Boltzmann equation in phono3py, 3 runs: 153 to 195 s each on 16 vCPUs (AMD EPYC, Intel Xeon).", "the scattering's phase shifts, for any resonances, 3 runs: 72 to 124 s each on 16 vCPUs (AMD EPYC).", "HSE06 relaxation in VASP (80 atoms): 1,145 s on 16 vCPUs (AMD EPYC).", "HSE06 single point, with the orbitals' phases, in VASP (80 atoms): 543 s on 16 vCPUs (Intel Xeon).", "HSE06 force constants in VASP, 3 runs (80 atoms): 1,407 to 2,424 s each on 16 vCPUs (AMD EPYC, Intel Xeon).", "PBEsol relaxation in VASP (80 atoms): 194 s on 16 vCPUs (AMD EPYC).", "PBEsol force constants in VASP (80 atoms): 561 s on 16 vCPUs (Intel Xeon)."]}